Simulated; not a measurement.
{"formula": "K2NpCl7", "space_group": "C2/c", "property": "relaxed structure and formation energy", "method": {"name": "r²SCAN+U (U = 1 eV on Np)", "program": "dft", "known_error": "On 18 oxides and halides of Np and Pu in our tests, each left out of the fit of its elements' energies, it missed measured formation enthalpies by 0.04 eV per atom on average, but, partly against estimated enthalpies, it put some halides 0.05 to 0.27 too low."}, "notes": ["DFT took every step of the relaxation. No distortion of lower symmetry was looked for, except any that an order of spins or orbitals brings, so the crystal may be unstable against one.", "The values with spin–orbit coupling rest on a further run, with no atom moved and the spins started along c. All the others leave it out.", "The hull is built from a list of measured and predicted phases of these elements, in the same method. Most of those were relaxed by a learned potential and then loosely by DFT, which in a few left the potential's cell as it was.", "The energies of the metals with a U, and of O₂, F₂ and Cl₂, each have a shift that is fitted to measured formation enthalpies.", "In our tests on halides, partly against estimated enthalpies, the method favoured trivalent Np too much, by up to 0.25 eV per atom, which bears on the energy above the hull.", "A label such as Cl1 counts that element's sites, in the structure's order.", "The formation energy is relative to bcc K, Np's fitted energy and Cl₂'s fitted energy.", "Our list of phases has no other structure of this formula, so none was compared.", "The moments on neptunium are the spins alone, without the orbital moment, which opposes the spin and is usually as large or larger. The real moments on neptunium, and their order, may be quite different, or they may vanish.", "Neptunium has no stable isotope, so this crystal is radioactive.", "The formation energy isn't corrected for spin–orbit coupling.", "In our tests on NpO₂ and PuO₂, the gap in r²SCAN+U was 0.9 to 1.4 eV too narrow (against the measured gaps in McCleskey et al., J. Appl. Phys. 113, 013515, 2013).", "r²SCAN+U can choose the wrong magnetic order, or give one to a crystal that really has none."], "caution": "Some of these results are doubtful; see the notes after them.", "structure": {"cell": {"a": 16.767, "b": 8.417, "c": 11.563, "beta": 128.64}, "sites": [["K", "8f", 0.1985, 0.0623, 0.3007], ["Np", "4e", 0, 0.623, 0.25], ["Cl", "4e", 0, 0.9352, 0.25], ["Cl", "8f", 0.0825, 0.3462, 1.0209], ["Cl", "8f", 0.1217, 0.3655, 0.3672], ["Cl", "8f", 0.1663, 0.3039, 0.7815]], "relaxed_in": "r²SCAN+U (U = 1 eV on Np)", "before_relaxation": {"source": "a calculated one from the Alexandria database", "space_group": "C2/c", "cell": {"a": 16.135, "b": 8.71, "c": 12.253, "beta": 125.46}, "sites": [["K", "8f", 0.2167, 0.0569, 0.3434], ["Np", "4e", 0, 0.6282, 0.25], ["Cl", "4e", 0, 0.9309, 0.25], ["Cl", "8f", 0.0741, 0.3448, 0.9949], ["Cl", "8f", 0.1202, 0.3742, 0.3488], ["Cl", "8f", 0.1706, 0.2995, 0.7787]]}}, "values": {"formation_energy_eV_per_atom": -1.879, "energy_above_hull_meV_per_atom": 119, "band_gap_eV": 0.52, "gap_is_direct": false, "least_direct_gap_eV": 0.54, "density_g_per_cm3": 2.94, "volume_Å3_per_atom": 31.86, "magnetic_order": "ferromagnetic", "kind_of_order_is_decided_in_this_method": false, "net_moment_μB_per_formula_unit": 2.0, "band_gap_with_spin_orbit_eV": 0.57, "dimensions_of_bonding": 3, "is_polar": false, "nearest_neighbours_Å": {"Np–Cl": 2.53, "K–Cl": 3.11}, "neighbours": {"K": "7 Cl at 3.11 to 3.48 Å", "Np": "7 Cl at 2.53 to 2.69 Å", "Cl1": "1 Np at 2.63 Å and 2 K at 3.18 Å", "Cl2": "1 Np at 2.53 Å and 2 K at 3.40 and 3.48 Å", "Cl3": "1 Np at 2.69 Å and 2 K at 3.12 and 3.16 Å", "Cl4": "1 Np at 2.65 Å and 2 K at 3.11 and 3.16 Å"}, "lowest_mixture_of_other_formulas": [{"formula": "K2NpCl6", "space_group": "P2_1/c", "share_of_atoms": 0.9, "formation_energy_eV_per_atom": -2.22, "structure_is_from": "Alexandria"}, {"formula": "Cl2", "share_of_atoms": 0.1}], "energy_above_that_mixture_meV_per_atom": 119, "lower_form_from_a_second_start": {"space_group": "C2/c", "cell": {"a": 12.33, "b": 8.612, "c": 15.808, "beta": 133.46}, "sites": [["K", "8f", 0.2531, 0.1133, 0.3653], ["Np", "4e", 0, 0.5502, 0.25], ["Cl", "4e", 0, 0.8596, 0.25], ["Cl", "8f", 0.0645, 0.3604, 0.9387], ["Cl", "8f", 0.0286, 0.2915, 0.3643], ["Cl", "8f", 0.2713, 0.4635, 0.8586]]}}, "notes_on_the_results": {"notes": ["Another state ties with parallel spins, which are shown by convention.", "A second start reached a lower form with another magnetic state, so the kind of order isn't decided.", "The lowest orders that were compared lie within 1 meV per magnetic atom of each other, so in this method the crystal would order only below about 10 K, if at all, unless other pairs of spins couple more strongly.", "Started from a learned potential's guess instead, DFT relaxes the crystal into another form, with space group C2/c and 30.46 Å³ per atom, which is 26 meV per atom lower, and which the energy above the hull doesn't count. That form is antiferromagnetic, with moments of up to 2.23 μB within atomic spheres.", "Neighbours in that form: K has 8 Cl at 3.13 to 3.66 Å. Np has 7 Cl at 2.50 to 2.73 Å [NpCl₇ pentagonal bipyramid]. Cl1 has 1 Np at 2.66 Å and 2 K at 3.16 Å. Cl2 has 1 Np at 2.62 Å and 2 K at 3.13 and 3.16 Å. Cl3 has 1 Np at 2.73 Å and 3 K (1 at 3.16, 1 at 3.20 and 1 at 3.22 Å). Cl4 has 1 Np at 2.50 Å and 2 K at 3.40 and 3.66 Å.", "The other values and the later notes are of the crystal, and not of that form.", "The magnetic order is undecided, since the lowest states are too close to rank with confidence.", "Occupations of the f shells' natural orbitals, out of 1 for each spin, with U = 1 eV on Np: Np, majority 1.00 × 2, 0.39, 0.22, 0.20, 0.15, 0.09 and minority 0.17, 0.12, 0.11, 0.09, 0.08, 0.04 × 2. These 5f orbitals are found without spin–orbit coupling, which would mix them, so the real states are combinations of them.", "The electrons with a U may settle in several states, and this is the lowest that a search found in this cell.", "The band gap is indirect, from a point near k = (0, 0.41, 0) to Γ. Both edges of the gap belong to the majority spin. The least direct gap within one spin lies at a point near k = (0, 0.33, 0). Here k is in the reciprocal axes of the conventional cell.", "Spin–orbit coupling changes the gap by at most a third, and on average narrows the direct gaps by under a third of the least one, so the bands are taken not to be inverted by it."]}, "run_times": {"relaxation_and_ground_state": ["The learned potential PET-OMat, first guess at the structure, which DFT may not use (20 atoms): 18 s on 4 vCPUs (AMD EPYC).", "r²SCAN+U single point, 10 runs (20 atoms): from 46 s (36 k-points, light settings) to 4.4 min (18 k-points, spin-polarised) on 4 vCPUs, summing to 21 min.", "r²SCAN+U single point, 33 runs (spin-polarised): from 27 s (20 atoms, 36 k-points, light settings) to 4.6 min (20 atoms, 45 k-points, light settings) on 16 vCPUs, summing to 57 min.", "r²SCAN+U search for the lowest filling of the orbitals, 4 runs (20 atoms, spin-polarised, light settings): from 50 s (9 k-points) to 9.3 min (4 k-points) on 4 vCPUs (Intel Xeon), summing to 19 min.", "r²SCAN+U relaxation, 6 runs (spin-polarised): from 80 s (20 atoms, 16 k-points, 4 steps) to 30 min (40 atoms, 18 k-points, 22 steps) on 16 vCPUs (Intel Xeon), summing to 59 min.", "r²SCAN+U single point with band energies, 3 runs (20 atoms, spin-polarised): from 62 s (24 k-points, bands at 18 k-points) to 2.8 min (72 k-points, bands at 88 k-points) on 16 vCPUs (Intel Xeon), summing to 6.1 min.", "r²SCAN+U+SOC single point with band energies, 2 runs (20 atoms, 24 k-points): 6.2 min (bands at 18 k-points) and 39 min (with a search for the band edges over many further k-points) on 16 vCPUs (Intel Xeon).", "Together these used 47 vCPU-hours."]}}